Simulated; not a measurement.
{"formula": "CaC2S2O6F6", "space_group": "R-3", "property": "lattice thermal conductivity", "of": {"temperature_K": 300}, "method": {"name": "the phonons' Boltzmann equation with three-phonon, four-phonon and isotope scattering, and wave-like tunnelling between branches, on forces from r²SCAN+rVV10", "program": "The DFT code, phono3py 4.13 and FourPhonon 1.3, with our own scripts for the force constants", "known_error": "In our tests near 300 K, some in PBEsol, crystals that were too anharmonic for this method or had imaginary modes came out at 0.3 to 4 times the measured value."}, "notes": ["The crystal is taken as perfectly ordered, and any mixing of its elements on one kind of site, as in a solid solution, would usually lower the conductivity, and greatly if their masses differ widely.", "Wavevectors q are in the reciprocal axes of the conventional cell.", "The remaining notes are on the crystal's structure and ground state.", "The gap in r²SCAN+rVV10 is typically 20 to 30% too narrow, by our tests."], "caution": "Some of these results are doubtful; see the notes after them.", "structure": {"cell": {"a": 5.236, "c": 31.18}, "sites": [["Ca", "3a", 0, 0, 0], ["C", "6c", 0, 0, 0.2182], ["S", "6c", 0, 0, 0.2773], ["O", "18f", 0.0536, 0.4098, 0.3778], ["F", "18f", 0.0325, 0.254, 0.204]], "relaxed_in": "r²SCAN+rVV10", "starting_structure": "a calculated one from the Materials Cloud three-dimensional crystals database, as copied in the data set Massive Atomic Diversity"}, "values": {"conductivity_W_per_m_K": null}, "ground_state": {"method": "r²SCAN+rVV10", "program": "dft", "energy_above_hull_meV_per_atom": 152, "magnetic_order": "none"}, "notes_on_the_results": {"notes": ["The conductivity isn't settled, since at 300 K the calculated widths of its phonons are on average 38.6% of their frequencies, counting none as over 100%, and we trust this perturbation theory only up to 8%. Without four-phonon scattering, whose calculated rates are unsure once they are so high, the mean width would be 8.4%. The fitted force constants give no imaginary phonon.", "Much of the heat would pass by tunnelling between modes, which this method overestimates in a crystal of weakly bound layers, chains or molecules. The solution itself came to 2.07 W/(m K), as a mean over directions. That and the figures below may be far off, and count as no values. In our tests, crystals that were too anharmonic mostly came out at 0.4 to 0.9 times their measured conductivities, but CuI at 4 times. The force constants were fitted to the forces in 82 randomly displaced supercells, with Born charges found by perturbation theory with r²SCAN.", "By direction, the solution came to 2.65 W/(m K) in the plane of a and b, and 0.92 along c. The lowest isn't settled, since much of it is tunnelling between modes, which this method overestimates across weakly bound layers or chains.", "The heat capacity is 1.82 MJ/(m³ K). In displacements as large as classical thermal motion's, the cubic forces are 14% of the harmonic ones. The strongest bonds set that figure, which says little of a loosely held atom. Over all the modes, most of which carry little heat, the phonons' widths are on average 38.6% of their frequencies, and would be 8.4% without four-phonon scattering. Four-phonon collisions make 62% of the scattering of those that carry the heat.", "Half of the heat is carried by phonons below 181 cm⁻¹, and nine tenths below 630, in a spectrum that reaches 1310 and whose widest gap runs from 768 to 1024. Half is carried by free paths of over 0.32 nm, in modes that hold 5.8% of the heat capacity. Half is carried by phonons that are faster than 1.3 km/s, and half by those that live longer than 0.26 ps. These medians follow whichever modes still carry the heat, so more scattering can raise them.", "By frequency, in steps of 100 cm⁻¹ from zero, the shares of the heat are 27, 28, 11, 14, 0, 1 and 17%, with 3% above 700. By branch, counted from the lowest at each wavevector, the first 6 carry 7, 4, 10, 1, 0 and 0%, and the other 45 together 77%.", "These are the 8 modes with the largest shares of the heat on this mesh of 441 wavevectors, each with its number of equivalent wavevectors, its frequency, speed and lifetime, and their joint share: branch 3 at q = (1/7, 0, 0), ×6, 24 cm⁻¹, 2.0 km/s, 0.64 ps, 2.3%; branch 3 at q = (0, 1/7, 1/3), ×6, 26 cm⁻¹, 2.3 km/s, 0.43 ps, 1.8%; branch 3 at q = (1/7, 0, 1/3), ×6, 29 cm⁻¹, 2.4 km/s, 0.31 ps, 1.4%; branch 1 at q = (0, 1/7, 1/3), ×6, 16 cm⁻¹, 1.5 km/s, 0.78 ps, 1.3%; branch 3 at q = (0, 0, 1/3), ×2, 12 cm⁻¹, 3.3 km/s, 1.6 ps, 1.3%; branch 36 at q = (0, 1/7, 2/3), ×6, 626 cm⁻¹, 2.7 km/s, 0.72 ps, 1.2%; branch 36 at q = (1/7, 0, 1), ×6, 633 cm⁻¹, 2.2 km/s, 1.0 ps, 1.1%; branch 36 at q = (0, 1/7, 1), ×6, 632 cm⁻¹, 2.3 km/s, 0.87 ps, 1.0%. The modes nearest Γ also stand for the longer waves that the mesh misses, so their shares, and those of the lowest frequencies, depend on the mesh. The four-phonon rates are sampled at random, so the lifetime and share of a mode that is scattered mostly that way can be far off.", "It would be 10% higher without four-phonon scattering, the same with one isotope of each element, and the same by relaxation times. Tunnelling between modes gives 97% of it, or 2.0 W/(m K), which is left out of the shares of the heat above. In grains of 100 nm, whose walls scatter every phonon, it is 2.07 W/(m K), or 100% as much. Of the heat in those grains, tunnelling aside, half is carried below 181 cm⁻¹ and nine tenths below 629, and the lowest three branches carry 22%. Tunnelling isn't calculated again for the mean values without four-phonon scattering, with one isotope of each element and in grains, but is held at 2.0 W/(m K).", "By the fitted force constants, the lowest optical mode at Γ is 40 cm⁻¹, with 53% of its kinetic energy on F and 32% on O; and the lowest mode of the waves that double the cell, at q = (1/2, 0, 1/2), is 16 cm⁻¹, moving the atoms mostly perpendicular to c, with 72% of its kinetic energy on F and 10% on C. Under 40 cm⁻¹ the fit can be off by tens of cm⁻¹, and can hide a weak instability.", "At 300 K its phonons are strongly damped. Heat then also shifts their frequencies, which is left out, and can change the value by a third or more. The widths and the four-phonon share may be too high, and the conductivity too low, since the crystal has stiff bonds, with phonons up to 1310 cm⁻¹, and where such bonds swing, as in a molecular ion, this method can overstate four-phonon scattering.", "In its harmonic spectrum, by frozen waves, a mode at Γ or on the zone's boundary is too soft, beside the calculation's noise, to be sure of its frequency or that it's real."]}, "run_times": {"this_property": ["Drawing of randomly displaced supercells: 1 s on 4 vCPUs (AMD EPYC).", "r²SCAN+rVV10 single point, 84 runs: from 7 s (85 atoms, 2 k-points) to 22 s (85 atoms, 3 k-points) on 16 vCPUs, summing to 19 min.", "r²SCAN+rVV10 single point, 2 runs (51 atoms, 3 k-points): 16 to 18 s each on 4 vCPUs (AMD EPYC).", "r²SCAN DFPT permittivity and Born charges with their ground state (17 atoms, 49 k-points, further k-points of its own for the field's response): 8 s on 16 vCPUs (AMD EPYC).", "phono3py and FourPhonon, phonon Boltzmann transport with three-phonon scattering and randomly sampled four-phonon processes, after a fit of force constants to given forces (17 atoms, 441 three-phonon q-points): 4.3 min on 16 vCPUs (Intel Xeon).", "Together these used 6.3 vCPU-hours."]}}